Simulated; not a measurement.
{"formula": "ZnHCl", "space_group": "P2_1/c", "property": "relaxed structure and formation energy", "method": {"name": "r²SCAN+rVV10", "program": "dft", "known_error": "On layered crystals in our tests, it missed measured formation enthalpies by 0.08 eV per atom and volumes by 1.9% on average. Its competing phases and elements may have used any of our builds. Put on one zero, their energies agreed within 0.13 meV per atom in nine of ten, but about one magnetic run in fifty ended in another state."}, "notes": ["The hull is built from a list of measured and predicted phases of these elements, in the same method. Most of those were relaxed by a learned potential and then loosely by DFT, which in a few left the potential's cell as it was.", "The formation energy leaves out zero-point energy, which matters with so much hydrogen.", "The formation energy is relative to hcp Zn, H₂ molecules and Cl₂ molecules.", "Our list of phases has no other structure of this formula, so none was compared.", "The gap in r²SCAN+rVV10 is typically 20 to 30% too narrow, by our tests."], "caution": "Some of these results are doubtful; see the notes after them.", "values": {"formation_energy_eV_per_atom": -0.67, "energy_above_hull_meV_per_atom": 43, "cohesive_energy_eV_per_atom": 2.45, "band_gap_eV": 4.18, "gap_is_direct": false, "least_direct_gap_eV": 4.27, "density_g_per_cm3": 3.2, "volume_Å3_per_atom": 17.59, "magnetic_order": "none", "dimensions_of_bonding": 2, "is_polar": false, "nearest_neighbours_Å": {"Zn–H": 1.65, "Zn–Cl": 2.29}, "neighbours": {"Zn": "2 H at 1.65 Å (114° apart) and 2 Cl at 2.29 Å (Cl–Zn–Cl 104°) [ZnH₂Cl₂ tetrahedron, angles 104 to 114°]", "H": "2 Zn at 1.65 Å (118° apart)", "Cl": "2 Zn at 2.29 Å (112° apart)"}, "shortest_distances_of_other_pairs_Å": {"Zn–Zn": 2.83}, "lowest_mixture_of_other_formulas": [{"formula": "ZnCl2", "space_group": "P4_2/nmc", "share_of_atoms": 0.5, "formation_energy_eV_per_atom": -1.424, "structure_is_from": "the Materials Project"}, {"formula": "H2", "space_group": "I4/mmm", "share_of_atoms": 0.333, "formation_energy_eV_per_atom": -0.004, "structure_is_from": "the Materials Project"}, {"formula": "Zn", "share_of_atoms": 0.167}], "energy_above_that_mixture_meV_per_atom": 43}, "structure": {"cell": {"a": 6.371, "b": 4.763, "c": 7.242, "beta": 106.14}, "sites": [["Zn", "4e", 0.125, 0.1259, 0.2812], ["H", "4e", 0.1156, 0.7202, 0.7757], ["Cl", "4e", 0.333, 0.2446, 0.5831]], "relaxed_in": "r²SCAN+rVV10", "before_relaxation": {"source": "a calculated one from the Alexandria database", "space_group": "P2_1/c", "cell": {"a": 7.346, "b": 4.984, "c": 7.197, "beta": 104.37}, "sites": [["Zn", "4e", 0.1196, 0.1802, 0.2858], ["H", "4e", 0.0675, 0.6343, 0.7112], ["Cl", "4e", 0.3077, 0.163, 0.5958]]}}, "notes_on_the_results": {"notes": ["DFT reaches this structure both by itself and after a learned potential has taken the relaxation's first steps. No distortion of lower symmetry was looked for, except any that an order of spins or orbitals brings, so the crystal may be unstable against one.", "The crystal's relaxation moved far from the starting structure.", "Through its 2 H and 2 Cl, Zn shares corners with 4 Zn (Zn–H/Cl–Zn 112 to 118°).", "The strongest bonds, judged by their lengths, form layers, and the shortest contact between those is H–Cl at 3.38 Å. Between atoms other than H it is Cl–Cl at 3.58 Å.", "No moments survive from a start with parallel spins.", "The band gap is indirect, from the zone-boundary point k = (0.5, 0, 0) to a point near k = (0.5, 0.21, 0). At their nearest, the two edges' k-points lie 0.28 Å⁻¹ apart. The least direct gap lies at a point near k = (0.49, 0.17, 0). Here k is in the reciprocal axes of the conventional cell."]}, "run_times": {"relaxation_and_ground_state": ["The learned potential PET-MAD, first guess at the structure, which DFT may not use (12 atoms): 17 s on 4 vCPUs (AMD EPYC).", "r²SCAN+rVV10 single point, 2 runs (12 atoms, spin-polarised): 13 s (36 k-points) and 14 s (40 k-points) on 4 vCPUs (Intel Xeon).", "r²SCAN+rVV10 relaxation, 3 runs (12 atoms): from 6 s (40 k-points, 8 steps) to 8 s (180 k-points, 2 steps) on 16 vCPUs (Intel Xeon), summing to 22 s.", "r²SCAN+rVV10 relaxation, 2 runs (12 atoms, 24 k-points): 9 s (2 steps) and 22 s (10 steps) on 4 vCPUs (Intel Xeon).", "r²SCAN+rVV10 single point with band energies (12 atoms, 48 k-points, bands at 100 k-points): 5 s on 16 vCPUs (Intel Xeon).", "r²SCAN+rVV10 single point with band energies, 2 runs (12 atoms, 48 k-points): 11 s (bands at 39 k-points) and 11 s (bands at 40 k-points) on 4 vCPUs (Intel Xeon).", "Together these used 14 vCPU-minutes."]}}